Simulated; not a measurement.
{"formula": "ZnO", "space_group": "P6_3mc", "property": "Raman spectrum", "method": {"name": "harmonic modes at Γ, from force constants, Born charges and Raman tensors by perturbation theory in r²SCAN, with Placzek's formula for a powder's areas at 532 nm and 300 K, off resonance", "program": "The DFT code for the Raman tensors for the vibrations, the Born charges and the permittivity for the crystal's structure, with our own scripts for the modes, their symmetries and their areas", "known_error": "In our tests on 40 insulators, half of 110 measured Raman lines were met within 1.4%, and nine in ten within 7%; the line of largest area was the one that is measured strongest in 8 of 10 crystals (whose spectra we took from memory), and no efficiency was set against a measured one."}, "notes": ["Strongest means of largest area. Widths aren't calculated, and a narrow line may stand taller.", "Only a few kinds of bond are examined in naming a mode's motion, so it may also stretch others.", "Polar modes are given at their transverse frequencies, with only the Raman area that is scattered within about 15 cm⁻¹ of those. Their longitudinal and oblique waves scatter at other frequencies, and are left out of the lines, the total and the shares.", "Stability away from Γ wasn't calculated.", "The remaining notes are on the crystal's structure and ground state.", "A crystal with this formula and space group has been made, but this one began from another, predicted structure, and needn't have the same arrangement of atoms.", "The gap of an oxide of Zn, Cd, In or tetravalent Sn in r²SCAN is often half the real one."], "caution": "Some of these results are doubtful; see the notes after them.", "structure": {"cell": {"a": 3.224, "c": 15.732}, "sites": [["Zn", "2a", 0, 0, 0], ["Zn", "2b", "1/3", "2/3", 0.1665], ["Zn", "2b", "1/3", "2/3", 0.8333], ["O", "2a", 0, 0, 0.1252], ["O", "2b", "1/3", "2/3", 0.292], ["O", "2b", "1/3", "2/3", 0.9588]], "relaxed_in": "r²SCAN", "starting_structure": "a calculated one from the Open Quantum Materials Database"}, "values": {"lines_allowed_by_symmetry": 16, "strongest_line_cm-1": 404, "strongest_line_percent_of_area": 36, "strongest_line_efficiency_1e-9_per_cm_per_sr": 6.6, "total_efficiency_1e-9_per_cm_per_sr": 18, "lines": [{"frequency_cm-1": 48, "symmetry": "E2", "area_percent_of_strongest": null, "kinetic_energy_and_motion": "Zn 82%, O 18%"}, {"frequency_cm-1": 49, "symmetry": "E2", "area_percent_of_strongest": null, "kinetic_energy_and_motion": "Zn 82%, O 18%"}, {"frequency_cm-1": 78, "symmetry": "E1", "area_percent_of_strongest": "<1", "kinetic_energy_and_motion": "Zn 85%, O 15%"}, {"frequency_cm-1": 80, "symmetry": "E1", "area_percent_of_strongest": 8, "kinetic_energy_and_motion": "Zn 85%, O 15%"}, {"frequency_cm-1": 88, "symmetry": "E2", "area_percent_of_strongest": 92, "kinetic_energy_and_motion": "Zn 86%"}, {"frequency_cm-1": 228, "symmetry": "A1", "area_percent_of_strongest": 2, "kinetic_energy_and_motion": "Zn 93%"}, {"frequency_cm-1": 229, "symmetry": "A1", "area_percent_of_strongest": 20, "kinetic_energy_and_motion": "Zn 93%"}, {"frequency_cm-1": 386, "symmetry": "A1", "area_percent_of_strongest": 31, "kinetic_energy_and_motion": "O 80%, Zn 20%; stretches Zn–O"}, {"frequency_cm-1": 392, "symmetry": "E1", "area_percent_of_strongest": 17, "kinetic_energy_and_motion": "O 80%, Zn 20%; stretches Zn–O"}, {"frequency_cm-1": 401, "symmetry": "E2", "area_percent_of_strongest": "<1", "kinetic_energy_and_motion": "O 82%, Zn 18%; stretches Zn–O"}, {"frequency_cm-1": 404, "symmetry": "E2", "area_percent_of_strongest": 100, "kinetic_energy_and_motion": "O 82%, Zn 18%; stretches Zn–O"}, {"frequency_cm-1": 420, "symmetry": "E1", "area_percent_of_strongest": "<1", "kinetic_energy_and_motion": "O 85%, Zn 15%; stretches Zn–O"}, {"frequency_cm-1": 422, "symmetry": "E1", "area_percent_of_strongest": "<1", "kinetic_energy_and_motion": "O 85%, Zn 15%; stretches Zn–O"}, {"frequency_cm-1": 429, "symmetry": "E2", "area_percent_of_strongest": 5, "kinetic_energy_and_motion": "O 86%; stretches Zn–O"}, {"frequency_cm-1": 553, "symmetry": "A1", "area_percent_of_strongest": 3, "kinetic_energy_and_motion": "O 93%; stretches Zn–O"}, {"frequency_cm-1": 556, "symmetry": "A1", "area_percent_of_strongest": 1, "kinetic_energy_and_motion": "O 93%; stretches Zn–O"}], "optical_modes_by_where_symmetry_allows_them": {"Raman": "6E2", "Raman and infrared": "5A1 + 5E1", "neither Raman nor infrared": "6B1"}, "mean_electronic_permittivity": 4.47}, "measured": ["Measured on ZnO (2H, P63mc): electronic permittivity 3.72.", "Measured on ZnO (wurtzite, P63mc): electronic permittivity 3.7 (298 K)."], "ground_state": {"method": "r²SCAN", "program": "dft", "energy_above_hull_meV_per_atom": 6, "magnetic_order": "none"}, "notes_on_the_results": {"notes": ["Its lines under 50 cm⁻¹ aren't counted among the strongest, in the shares or in the efficiencies. They lie close to the laser's own line, and their areas go nearly as the inverse square of an unsure frequency. As calculated, and in percent of the strongest line above 50 cm⁻¹, those areas are 558 at 48 and 231 at 49 cm⁻¹.", "The line at 88 cm⁻¹ is 92% as strong as the strongest, so a small error could make them change places.", "With a least direct gap of only 1.16 eV in r²SCAN, the Raman strengths are rough, and in our test a gap of 1.2 eV gave ZnO the wrong strongest line. They grow fast as a gap narrows, so any error in the gap shows in them, and a laser of 2.33 eV that is near the real gap, or above it, gives other strengths, by resonance.", "The structure was relaxed with older ones. The vibrations, the Born charges and the permittivity have the older ones too.", "The remaining notes are on the crystal's structure and ground state.", "The crystal lies 6 meV per atom above another structure of this formula, a measured one (COD 2300450) in space group P6_3mc too but with its atoms arranged differently."]}, "run_times": {"this_property": ["r²SCAN DFPT Γ-point phonons, permittivity and Born charges with their ground state (12 atoms, 200 k-points, 675-point k-mesh for the density and further k-points of its own for the field's response): 90 s on 16 vCPUs (AMD EPYC).", "r²SCAN DFPT Raman tensors and χ⁽²⁾ with their ground state (12 atoms, 98 k-points, further k-points of its own for the field's response): 5.3 min on 16 vCPUs (Intel Xeon).", "Together these used 1.8 vCPU-hours."]}}